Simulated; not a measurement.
{"formula": "Ta3GaB2", "space_group": "P6_3/mmc", "property": "electric field gradients and quadrupole couplings", "method": {"name": "r²SCAN", "program": "dft", "known_error": "In our tests on 74 crystals, 83 quadrupole couplings of various elements lay typically 10% from the measured ones, and within 25% four times in five, though small ones can be far off."}, "notes": ["The gradients are for atoms at rest. Vzz is the tensor's principal value of largest size. A coupling is the size of eQVzz/h, for the isotope's tabulated quadrupole moment Q (Stone, IAEA, INDC(NDS)-0833, 2021). A site's number counts its element's sites in the structure's order.", "Spin–orbit coupling is left out, which can move the gradients at and beside Ta. In our tests it moved some heavy elements' by next to nothing, and Bi's in Bi₂Se₃ by over half."], "caution": "Some of these results are doubtful; see the notes after them.", "values": {"sites": {"Ta1": {"Vzz_1e21_V_per_m2": -4.4, "asymmetry": 0.0, "isotope": "181Ta", "quadrupole_coupling_size_MHz": 337, "highest_NQR_line_MHz": 72.3}, "Ta2": {"Vzz_1e21_V_per_m2": 9.61, "asymmetry": 0.0, "isotope": "181Ta", "quadrupole_coupling_size_MHz": 737, "highest_NQR_line_MHz": 158}, "Ga": {"Vzz_1e21_V_per_m2": -12.9, "asymmetry": 0.0, "Vzz_axis": "along c", "isotope": "69Ga", "quadrupole_coupling_size_MHz": 53.4, "highest_NQR_line_MHz": 26.7}, "B": {"Vzz_1e21_V_per_m2": 0.22, "asymmetry": 0.0, "isotope": "11B", "quadrupole_coupling_size_MHz": 0.213, "highest_NQR_line_MHz": 0.106}}}, "structure": {"cell": {"a": 3.238, "c": 18.461}, "sites": [["Ta", "2a", 0, 0, 0], ["Ta", "4f", "1/3", "2/3", 0.1372], ["Ga", "2b", 0, 0, 0.25], ["B", "4f", "1/3", "2/3", 0.573]], "relaxed_in": "r²SCAN", "starting_structure": "a calculated one from the Open Quantum Materials Database"}, "ground_state": {"method": "r²SCAN", "program": "dft", "energy_above_hull_meV_per_atom": 104, "magnetic_order": "none"}, "notes_on_the_results": {"notes": ["By Löwdin's projections, Ga's p orbital along the axis of Vzz holds 0.97 electrons, and the two across it 0.67 each on average. These counts move charge from anions to cations, so they compare only between sites with like neighbours, and to about 0.03 electron. In our tests such counts followed large changes of a gradient, but not always those of about 10%.", "At Ta1, Ta2 and B, a coarser mesh of k-points may change the gradient by up to a quarter, or by 0.04 × 10²¹ V/m² where it is small."]}, "run_times": {"this_property": ["r²SCAN single point with electric field gradients (12 atoms, 1,600 k-points): 6 s on 16 vCPUs (AMD EPYC).", "r²SCAN single point with electric field gradients (12 atoms, 675 k-points): 14 s on 4 vCPUs (Intel Xeon).", "r²SCAN single point (12 atoms, 675 k-points): 20 s on 4 vCPUs (Intel Xeon).", "Together these used 3.9 vCPU-minutes."]}}